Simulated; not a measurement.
{"formula": "CuInS2", "space_group": "P-4m2", "property": "Raman spectrum", "method": {"name": "harmonic modes at Γ, from force constants, Born charges and Raman tensors by perturbation theory in r²SCAN, with Placzek's formula for a powder's areas at 532 nm and 300 K, off resonance", "program": "The DFT code, with our own scripts for the modes, their symmetries and their areas", "known_error": "In our tests on 40 insulators, half of 110 measured Raman lines were met within 1.4%, and nine in ten within 7%."}, "notes": ["Strongest means of largest area. Widths aren't calculated, and a narrow line may stand taller.", "Stability away from Γ wasn't calculated.", "The remaining notes are on the crystal's structure and ground state.", "r²SCAN puts Cu's and Ag's filled d levels too high, so such a compound's gap is typically 0.6 to 1.1 eV too narrow, and can close."], "caution": "Some of these results are doubtful; see the notes after them.", "structure": {"cell": {"a": 3.932, "c": 5.489}, "sites": [["Cu", "1a", 0, 0, 0], ["In", "1c", 0.5, 0.5, 0.5], ["S", "2g", 0, 0.5, 0.222]], "relaxed_in": "r²SCAN", "starting_structure": "a calculated one from the Open Quantum Materials Database"}, "values": {"lines_allowed_by_symmetry": 6, "strongest_line_cm-1": null, "strongest_line_percent_of_area": null, "strongest_line_efficiency_1e-9_per_cm_per_sr": null, "total_efficiency_1e-9_per_cm_per_sr": null, "lines": [{"frequency_cm-1": 67, "symmetry": "E", "area_percent_of_strongest": null, "kinetic_energy_and_motion": "Cu 50%, In 35%"}, {"frequency_cm-1": 134, "symmetry": "B2", "area_percent_of_strongest": null, "kinetic_energy_and_motion": "Cu 73%, In 20%"}, {"frequency_cm-1": 224, "symmetry": "E", "area_percent_of_strongest": null, "kinetic_energy_and_motion": "S 73%, Cu 23%; stretches Cu–S"}, {"frequency_cm-1": 283, "symmetry": "B2", "area_percent_of_strongest": null, "kinetic_energy_and_motion": "S 67%, In 32%"}, {"frequency_cm-1": 302, "symmetry": "E", "area_percent_of_strongest": null, "kinetic_energy_and_motion": "S 86%"}, {"frequency_cm-1": 306, "symmetry": "A1", "area_percent_of_strongest": null, "kinetic_energy_and_motion": "S 100%"}], "optical_modes_by_where_symmetry_allows_them": {"Raman": "A1", "Raman and infrared": "2B2 + 3E"}, "mean_electronic_permittivity": 9.06}, "measured": ["Measured on CuInS2 (I-42d): electronic permittivity 6.3 (298 K, from refractive index squared).", "Measured on CuInS2 (chalcopyrite, I-42d): electronic permittivity 6.3 (from refractive index squared)."], "ground_state": {"method": "r²SCAN", "program": "dft", "energy_above_hull_meV_per_atom": 0, "magnetic_order": "none"}, "notes_on_the_results": {"notes": ["In r²SCAN the least direct gap is only 0.32 eV, which is too small for us to rely on a response of third order. So the lines' areas are unsettled, and nothing that rests on them counts as a value.", "By the unsettled areas, the line of largest area, at 306 cm⁻¹ and of symmetry A1, has an efficiency of 58134 × 10⁻⁹ per cm and steradian, and 73% of the area of all the transverse lines. Together, they have 79973 in the same unit.", "With a least direct gap of only 0.32 eV in r²SCAN, the Raman strengths are rough, and in our test a gap of 1.2 eV gave ZnO the wrong strongest line. They grow fast as a gap narrows, so any error in the gap shows in them, and a laser of 2.33 eV that is near the real gap, or above it, gives other strengths, by resonance.", "Polar modes are given at their transverse frequencies, with only the Raman area that is scattered near those. Their longitudinal and oblique waves scatter at other frequencies, up to 329 cm⁻¹, and are left out of the lines, the total and the shares."]}, "run_times": {"this_property": ["r²SCAN DFPT Γ-point phonons, permittivity and Born charges with their ground state (4 atoms, 490 k-points, 3,072-point k-mesh for the field's response in a reduced basis): 2.0 min on 16 vCPUs (AMD EPYC).", "r²SCAN DFPT Raman tensors and χ⁽²⁾ with their ground state (4 atoms, 180 k-points, 1,440-point k-mesh for the field's response in a reduced basis): 3.6 min on 16 vCPUs (AMD EPYC).", "Together these used 90 vCPU-minutes."]}}